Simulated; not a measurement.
{"formula": "RbLiErCl5", "space_group": "C2/c", "property": "refractive index and optical absorption", "method": {"name": "r²SCAN+rVV10 by independent particles, moved to HSE06's gap, without excitons, local fields, phonons or spin–orbit coupling", "program": "our DFT code", "known_error": "We have no test with 4f electrons held in the core, and in our tests on 54 other crystals with direct gaps over 1.2 eV, it missed the refractive index measured below the gap by 3% on average."}, "notes": ["The 4f electrons of Er are held in the core, so every transition from or to them is missing, and the real crystal can absorb light below these onsets.", "The onsets rest on HSE06's gap, which is too narrow in such halides, and leave out excitons, which lower a real edge and so take back part of that error. In our tests on five, that gap lay from 1.5 eV under the measured edge of absorption to 0.3 above it.", "The remaining notes are on the crystal's structure and ground state.", "Er is calculated as trivalent, with its 4f electrons held in the core, so their moment and levels are left out. Its PAW file is pslibrary's, regenerated with an added f projector that was set by agreement with VASP.", "The gap in r²SCAN+rVV10 is usually too narrow, but the 4f levels that are left out, above all Pr's and Tb's, can really lie inside a wide gap, and make the real one narrower still."], "structure": {"cell": {"a": 8.575, "b": 11.824, "c": 9.684, "beta": 110.92}, "sites": [["Rb", "4e", 0, 0.3508, 0.25], ["Li", "4e", 0, 0.6877, 0.25], ["Er", "4a", 0, 0, 0], ["Cl", "4e", 0, 0.0794, 0.25], ["Cl", "8f", 0.1073, 0.1992, 0.6055], ["Cl", "8f", 0.194, 0.4299, 0.9369]], "relaxed_in": "r²SCAN+rVV10", "starting_structure": "a calculated one from the Alexandria database"}, "values": {"refractive_index_at_long_wavelengths": 1.64, "electronic_permittivity": 2.7, "refractive_index_at_589_nm": 1.66, "refractive_index_at_589_nm_by_polarisation": {"at 6° from c": 1.65, "nearly perpendicular to the bc plane": 1.67, "along b": 1.67}, "birefringence_at_long_wavelengths": 0.017, "birefringence_at_589_nm": 0.018, "abbe_number": 44, "onset_of_direct_absorption_at_1_per_μm_eV": 6.65, "onset_above_band_gap_eV": 0.21, "onset_of_direct_absorption_at_10_per_μm_eV": 6.86, "direct_absorption_at_589_nm_per_μm": 0, "efficiency_of_an_ideal_solar_cell_0.5_μm_thick_by_direct_absorption_percent": 0.0}, "ground_state": {"method": "r²SCAN+rVV10", "program": "our DFT code", "energy_above_hull_meV_per_atom": 38, "magnetic_order_without_4f_moments": "none"}, "notes_on_the_results": {"notes": ["Every transition is moved up by 0.91 eV, which makes the least direct gap 6.44 eV, as in HSE06. That is also its band gap.", "The transition across r²SCAN+rVV10's least direct gap, at Γ, is forbidden or nearly so: its Kane energy 2|p|²/m is under 0.01 eV. The first transition at that point whose mean Kane energy is 1 eV or more lies 0.41 eV higher.", "Some polarisation reaches 1 per μm at 6.57 eV, and at 6.73 eV all of them do, a spread of 0.15 eV. The first polarisation lies at 28° from a and the last along b, 90° apart.", "Up to 13 eV, the mean ε₂, smoothed by 0.1 eV, has peaks of 3.9 at 7.3 eV and 3.6 at 10.0 eV."]}, "run_times": {"this_property": ["Our DFT code, HSE06 single point with band energies (16 atoms, 12 k-points, bands at 5 k-points): 2.3 min on 16 vCPUs (Intel Xeon).", "Our DFT code, r²SCAN+rVV10 single point with independent-particle optics (16 atoms, 45 k-points, 156 bands, k·p interpolation between the k-points): 2.7 min on 4 vCPUs (Intel Xeon).", "Our DFT code, r²SCAN+rVV10 single point with independent-particle optics (16 atoms, 45 k-points, 1 k-point for the optics, 61 empty bands): 22 s on 16 vCPUs (Intel Xeon).", "Together these used 54 vCPU-minutes."]}}